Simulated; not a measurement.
{"formula": "Sr5Ta4O15", "space_group": "P-3c1", "property": "relaxed structure and formation energy", "method": {"name": "r²SCAN", "program": "dft", "known_error": "On oxides and halides in our tests, it missed measured formation enthalpies by 0.07 eV per atom and volumes by 1% on average. Its competing phases and elements may have used any of our builds. Put on one zero, their energies agreed within 0.13 meV per atom in nine of ten, but about one magnetic run in fifty ended in another state."}, "notes": ["A learned potential took the relaxation's first steps, and DFT finished it. No distortion of lower symmetry was looked for, except any that an order of spins or orbitals brings, so the crystal may be unstable against one.", "The values with spin–orbit coupling rest on a further run, with no atom moved. All the others leave it out.", "The hull is built from a list of measured and predicted phases of these elements, in the same method. Most of those were relaxed by a learned potential and then loosely by DFT, which in a few left the potential's cell as it was.", "In our tests the cohesive energies of 22 transition metals missed by 0.4 eV per atom on average, and a compound carries its elements' errors in proportion.", "A label such as Sr1 counts that element's sites, in the structure's order.", "The formation energy is relative to fcc Sr (ferromagnetic in r²SCAN, unlike the real metal; the moments lower that metal by about 8 meV per Sr atom), bcc Ta and O₂ molecules.", "The relaxed crystal is itself among the listed phases, one from the Materials Project.", "In a wide-gap oxide of Ti, V, Nb, Ta, Mo or W, the gap in r²SCAN is typically 0 to 15% below the measured edge of absorption, by our tests."], "caution": "Some of these results are doubtful; see the notes after them.", "structure": {"cell": {"a": 5.661, "c": 23.057}, "sites": [["Sr", "2a", 0, 0, 0.25], ["Sr", "4d", "1/3", "2/3", 0.0281], ["Sr", "4d", "1/3", "2/3", 0.3601], ["Ta", "4c", 0, 0, 0.0921], ["Ta", "4d", "1/3", "2/3", 0.1978], ["O", "6f", 0.4594, 0, 0.25], ["O", "12g", 0.1012, 0.3317, 0.4439], ["O", "12g", 0.1209, 0.3304, 0.6546]], "relaxed_in": "r²SCAN", "before_relaxation": {"source": "a calculated one from the Materials Project", "space_group": "P-3c1", "cell": {"a": 5.671, "c": 23.062}, "sites": [["Sr", "2a", 0, 0, 0.25], ["Sr", "4d", "1/3", "2/3", 0.0282], ["Sr", "4d", "1/3", "2/3", 0.3603], ["Ta", "4c", 0, 0, 0.0921], ["Ta", "4d", "1/3", "2/3", 0.1979], ["O", "6f", 0.4593, 0, 0.25], ["O", "12g", 0.1012, 0.332, 0.444], ["O", "12g", 0.1209, 0.3305, 0.6545]]}}, "values": {"formation_energy_eV_per_atom": -3.329, "energy_above_hull_meV_per_atom": 0, "cohesive_energy_eV_per_atom": 6.8, "band_gap_eV": 3.94, "gap_is_direct": false, "least_direct_gap_eV": 3.97, "density_g_per_cm3": 7.27, "volume_Å3_per_atom": 13.33, "magnetic_order": "none", "formation_energy_with_spin_orbit_eV_per_atom": -3.326, "band_gap_with_spin_orbit_eV": 3.84, "least_direct_gap_with_spin_orbit_eV": 3.86, "dimensions_of_bonding": 3, "is_polar": false, "nearest_neighbours_Å": {"Ta–O": 1.86, "Sr–O": 2.55}, "neighbours": {"Sr1": "12 O (3 at 2.60, 6 at 2.74 and 3 at 3.06 Å) [SrO₁₂ cuboctahedron]", "Sr2": "12 O (6 at 2.55 to 2.57 and 6 at 3.26 to 3.36 Å) [distorted SrO₁₂ anticuboctahedron]", "Sr3": "12 O (6 at 2.56 to 2.60 and 6 at 3.03 to 3.10 Å) [distorted SrO₁₂ cuboctahedron]", "Ta1": "6 O (3 at 1.86 and 3 at 2.18 Å) [TaO₆ octahedron, uneven bonds, angles 81 to 102°]", "Ta2": "6 O (3 at 1.94 and 3 at 2.04 Å) [TaO₆ octahedron, angles 87 to 96°]", "O1": "2 Ta at 2.04 Å (167° apart) and 4 Sr (1 at 2.60, 2 at 3.03 and 1 at 3.06 Å)", "O2": "1 Ta at 1.86 Å and 3 Sr (1 at 2.55, 1 at 2.56 and 1 at 2.57 Å)", "O3": "2 Ta at 1.94 and 2.18 Å (163° apart) and 4 Sr (2 at 2.60 to 2.74 and 2 at 3.10 to 3.36 Å)"}, "shortest_distances_of_other_pairs_Å": {"Sr–Ta": 3.45, "Sr–Sr": 3.52}, "lowest_mixture_of_other_formulas": [{"formula": "Sr2Ta2O7", "space_group": "Cmcm", "share_of_atoms": 0.688, "formation_energy_eV_per_atom": -3.331, "structure_is_from": "the Materials Project"}, {"formula": "Sr4Ta2O9", "space_group": "P2_1/c", "share_of_atoms": 0.312, "formation_energy_eV_per_atom": -3.276, "structure_is_from": "Alexandria"}], "energy_above_that_mixture_meV_per_atom": -15}, "measured": ["Measured on Sr5Ta4O15 (hexagonal, P-3m1): band gap 4.75 eV (powder).", "Measured on Sr5Ta4O15 (P-3m1): band gap 4.51 eV (powder, optical absorption).", "Measured on Sr5Ta4O15 (P-3m1): band gap 4.75 eV (powder)."], "notes_on_the_results": {"notes": ["Through its 12 O, Sr1 shares faces with 6 Sr and 8 Ta, and corners with 12 Sr. Through its 12 O, Sr2 shares faces with 7 Sr and 4 Ta, and corners with 9 Sr and 3 Ta. Through its 12 O, Sr3 shares faces with 7 Sr and 7 Ta, and corners with 9 Sr. Through its 6 O, Ta1 shares faces with 7 Sr, and corners with 3 Sr and 3 Ta (Ta–O–Ta 163°). Through its 6 O, Ta2 shares faces with 8 Sr, and corners with 6 Ta (Ta–O–Ta 163 to 167°).", "Learned potentials relaxed some other structures of this formula and put them higher, and DFT didn't calculate them, so one may still be lower. The nearest is in space group P-3m1, and is estimated to lie about 10 meV per atom higher.", "No moments survive from a start with parallel spins.", "The band gap is indirect, from a point near k = (0, 0.36, 0.22) to Γ. The least direct gap lies at Γ. Here k is in the reciprocal axes of the conventional cell."]}, "run_times": {"relaxation_and_ground_state": ["The learned potential PET-MAD, first guess at the structure, which DFT may not use (48 atoms): 15 s on 4 vCPUs (AMD EPYC).", "r²SCAN single point, 2 runs (48 atoms): 11 s (16 k-points, spin-polarised) and 19 s (98 k-points) on 16 vCPUs (AMD EPYC).", "r²SCAN single point (48 atoms, 16 k-points): 15 s on 4 vCPUs (AMD EPYC).", "r²SCAN relaxation (48 atoms, 16 k-points, 6 steps): 13 s on 16 vCPUs (AMD EPYC).", "r²SCAN single point with band energies, 3 runs (48 atoms, 16 k-points): from 8 s (bands at 6 k-points) to 22 s (bands at 34 k-points) on 16 vCPUs (AMD EPYC), summing to 47 s.", "r²SCAN+SOC single point with band energies (48 atoms, 16 k-points, bands at 10 k-points): 35 s on 16 vCPUs (AMD EPYC).", "Together these used 35 vCPU-minutes."]}}